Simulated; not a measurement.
{"formula": "MgCd3Te4", "space_group": "P-43m", "property": "orbital make-up of the electronic states", "method": {"name": "r²SCAN+rVV10, with Löwdin's projections of the states", "program": "our DFT code", "known_error": "In our tests on 61 crystals, our DFT code and VASP agreed within 0.05 eV on a centre and 1 point on a share nine times in ten, but another choice of orbitals often changes a share by 10 to 60% of itself, and typically moves a centre by 0.1 eV, or by 0.3 for an early metal's d and 0.7 for a metal's p."}, "notes": ["Our DFT code projects the states on free atoms' orbitals, made orthogonal by Löwdin's method, and our own script averages over energy, so counts and shares are approximate.", "A shell's centre is the mean energy of the middle 80% of its filled states, over all its element's atoms, and its marks are the means around their 10% and 90% points. Its count includes its share of the bonds, so a formally empty shell has one too.", "In our tests against measurement (in arXiv:1505.05245 and arXiv:2007.11150), r²SCAN put the d states of Zn and Cd 1.6 to 3.2 eV too high.", "Energies are from the valence-band top, and states are counted down to −17 eV. A shell may have gaps between its marks, so its centre is a mean and needn't be a level. Weight in a distant band can pull a mark far out, and the centre too.", "The shares of the highest filled and the lowest empty state are means over any states that are degenerate with them. Those within 0.3 eV can differ, since a flatter band nearby can outweigh that state.", "These states are calculated without spin–orbit coupling, which would split Te 5p.", "The remaining notes are on the crystal's structure and ground state.", "The gap in r²SCAN+rVV10 is typically 20 to 30% too narrow, by our tests.", "With spin–orbit coupling a gap in r²SCAN+rVV10 is usually too narrow, so it needn't be nearer the real one than the gap without."], "caution": "Some of these results are doubtful; see the notes after them.", "values": {"filled_shells": {"Cd 4d": {"electrons_per_atom": 10.0, "centre_eV": -8.13, "lower_mark_eV": -8.3, "upper_mark_eV": -7.8}, "Te 5s": {"electrons_per_atom": 1.9, "centre_eV": -10.58, "lower_mark_eV": -10.9, "upper_mark_eV": -7.8}, "Te 5p": {"electrons_per_atom": 5.1, "centre_eV": -1.82, "lower_mark_eV": -3.8, "upper_mark_eV": -0.6}}, "shares_within_0.3_eV_of_the_valence_band_top_percent": {"Te 5p": 94, "Cd 4d": 3, "the rest": 3}, "shares_within_0.3_eV_of_the_conduction_band_bottom_percent": {"Te 5s": 24, "Te 5p": 10, "the rest": 65}, "shares_of_the_highest_filled_state_percent": {"Te 5p": 94, "Cd 4d": 3, "the rest": 2}, "shares_of_the_lowest_empty_state_percent": {"Te 5s": 28, "Te 5p": 3, "the rest": 69}}, "structure": {"cell": {"a": 6.496}, "sites": [["Mg", "1a", 0, 0, 0], ["Cd", "3c", 0, 0.5, 0.5], ["Te", "4e", 0.2472, 0.2472, 0.2472]], "relaxed_in": "r²SCAN+rVV10", "starting_structure": "a calculated one from the Alexandria database"}, "ground_state": {"method": "r²SCAN+rVV10", "program": "our DFT code", "energy_above_hull_meV_per_atom": 2, "magnetic_order": "none"}, "notes_on_the_results": {"notes": ["At the conduction-band bottom the band is so light that few k-points lie near it, so the shares within 0.3 eV of it may be off by 10 points.", "The rest of the states lies in shells that aren't named, such as most elements' outer s, or in no orbital, as between the atoms. At the conduction-band bottom it is so large that the named shells are a poor description. Most metals' empty p shells aren't projected on, so their neighbours' counts and shares take in part of that weight."]}, "run_times": {"this_property": ["Our DFT code, r²SCAN+rVV10 single point with density of states (8 atoms, 4×4×4 k-mesh, 9×9×9 k-mesh for the density of states): 12 s on 16 vCPUs (AMD EPYC)."]}}